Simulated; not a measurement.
{"formula": "Ba2Cu2ThTe5", "space_group": "C2/m", "property": "Bader charges", "method": {"name": "r²SCAN+rVV10, with Bader's analysis of the density", "program": "our DFT code", "known_error": "In our tests on over 100 crystals, our DFT code's and VASP's mean charges of an element differed by 0.01 e in the median, and by about 0.3 e at most, in perchlorates, where our DFT code's match a calculation with all the electrons."}, "notes": ["Sites are numbered by element in the order of the structure's list, and are given only where an element's atoms differ by 0.05 e or more.", "A Bader charge is not an oxidation state: in a salt it's usually smaller, and in an alloy it also counts how the atoms share the space.", "Our own script averages the atoms' charges, and gives any maximum of the density on a bond between two like atoms of a non-metal or metalloid to those atoms.", "The values leave out spin–orbit coupling.", "The remaining notes are on the crystal's structure and ground state.", "r²SCAN+rVV10 puts Cu's and Ag's filled d levels too high, so such a compound's gap is typically 0.6 to 1.1 eV too narrow, and can close.", "With spin–orbit coupling a gap in r²SCAN+rVV10 is usually too narrow, so it needn't be nearer the real one than the gap without."], "values": {"mean_charges_e": {"Ba": 1.4, "Cu": 0.16, "Th": 2.0, "Te": -1.03}, "charges_of_unlike_sites_e": {"Te1": -1.07, "Te2": -0.97, "Te3": -1.06}, "mean_basin_volumes_Å3": {"Ba": 28.1, "Cu": 16.3, "Th": 23.4, "Te": 40.6}}, "structure": {"cell": {"a": 15.006, "b": 4.496, "c": 10.364, "beta": 115.52}, "sites": [["Ba", "4i", 0.1752, 0, 0.6955], ["Cu", "4i", 0.4508, 0, 0.7168], ["Th", "2a", 0, 0, 0], ["Te", "2d", 0, 0.5, 0.5], ["Te", "4i", 0.1501, 0, 0.3196], ["Te", "4i", 0.3764, 0, 0.0636]], "relaxed_in": "r²SCAN+rVV10", "starting_structure": "a calculated one, made by putting other elements into a structure from the Materials Project or the Crystallography Open Database and relaxing it with the learned potential PET-OMat"}, "ground_state": {"method": "r²SCAN+rVV10", "program": "our DFT code", "energy_above_hull_meV_per_atom": 0, "magnetic_order": "none"}, "run_times": {"this_property": ["Our DFT code, r²SCAN+rVV10 single point with Bader charges (10 atoms, 120 k-points): 16 s on 16 vCPUs (Intel Xeon)."]}}